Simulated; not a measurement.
{"formula": "LaCuO2", "space_group": "R-3m", "property": "pair of antisites", "of": {"defect": "Cu and La on each other's sites", "ends_as": "another defect, in which an exchanged atom lies far from the site that it was given", "charge": 0}, "method": {"name": "r²SCAN supercell, relaxed in a fixed cell", "program": "dft", "known_error": "It wasn't checked against measurement; in seven tests a larger cell changed it by up to 0.34 eV, and may change it by more where the two atoms aren't neighbours or leave their sites."}, "notes": ["Two nearby atoms of unlike elements, from among Cu and La, were exchanged in a supercell of 64 atoms that repeats every 10.5 Å, and all atoms were relaxed in the fixed cell.", "Only the neutral defect was calculated, though in a crystal with a gap a charged one may cost less.", "The remaining notes are on the crystal's structure and ground state.", "r²SCAN binds monovalent Cu in oxides too weakly against divalent Cu and the metal, by about 0.1 eV for each Cu atom in our test against measurement. So it makes Cu₂O unstable against CuO and Cu, though the real one is stable.", "r²SCAN puts Cu's and Ag's filled d levels too high, so such a compound's gap is typically 0.8 to 1.5 eV too narrow, and can close."], "caution": "Some of these results are doubtful; see the notes after them.", "structure": {"cell": {"a": 3.853, "c": 16.889}, "sites": [["La", "3a", 0, 0, 0], ["Cu", "3b", 0, 0, 0.5], ["O", "6c", 0, 0, 0.3937]], "relaxed_in": "r²SCAN", "starting_structure": "a measured one from the Crystallography Open Database"}, "values": {"energy_to_exchange_two_nearby_atoms_eV": 3.77}, "ground_state": {"method": "r²SCAN", "program": "dft", "energy_above_hull_meV_per_atom": 19, "magnetic_order": "none"}, "notes_on_the_results": {"notes": ["The cheapest pair that stays exchanged is Cu–La (5.26 Å), whose exchange takes 3.77 eV.", "The exchanged La ends 1.8 Å and the exchanged Cu ends 1.4 Å from the site that it was given, so the energy is that of what the swap turns into, and not of a plain pair of antisites. The distances that shorten by 0.4 Å or more, to under 3.6 Å, are 2 Cu–La from 3.85 to 2.85 Å, 2 Cu–O from 2.45 to 1.85 Å, 2 Cu–Cu from 3.59 to 2.57 Å, 2 La–O from 4.25 to 2.62 Å, 2 Cu–La from 3.85 to 3.30 Å, 2 La–O from 4.25 to 3.27 Å and 17 more, which may include new bonds. Besides, 1 Cu, 1 La and 3 O move by 0.6 to 1.8 Å.", "The crystal's gap in r²SCAN is 2.74 eV, and the swap leaves no level deep in it, and no free electrons or holes. Its filled levels lie up to about 0.2 eV above the valence band.", "A learned potential (PET-OMat) gave DFT its first guess. It also pushed the atoms around this pair to look for other minima, and the lowest that it reached in that way led DFT to the form that counts. Cu–La (3.59 Å) doesn't count, since on relaxing one of the two atoms goes back to its own site."]}, "run_times": {"this_property": ["The learned potential PET-OMat, relaxations of a supercell with an antisite pair, 2 runs (64 atoms, 1 defect position): 50 to 65 s each on 16 vCPUs (AMD EPYC).", "r²SCAN relaxation in a fixed cell, 4 runs (64 atoms, 2×2×2 k-mesh): from 44 s (5 steps) to 54 s (6 steps) on 16 vCPUs (AMD EPYC), summing to 3.3 min.", "r²SCAN single point, 7 runs (64 atoms): from 38 s (2×2×2 k-mesh, spin-polarised) to 81 s (3×3×3 k-mesh) on 16 vCPUs (AMD EPYC), summing to 6.2 min.", "r²SCAN single point, 2 runs (4 atoms): 4 s (128 k-points) and 5 s (432 k-points) on 4 vCPUs (AMD EPYC).", "Together these used 3.0 vCPU-hours.", "Its runs, timed or not, include those on the perfect crystal."]}}